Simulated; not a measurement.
{"formula": "Ba2LaAu", "space_group": "P4mm", "property": "magnetic ground state among collinear orders", "method": {"name": "r²SCAN", "program": "dft", "known_error": "On metals with no moment on V to Ni or in an f shell in our tests, it told rightly whether a magnet has a net moment or is an antiferromagnet in 4 of 7, gave moments to 7 of 18 that have no magnetic order, and made weak magnets' moments several times too large. Its competing phases and elements may have used any of our builds. Put on one zero, their energies agreed within 0.13 meV per atom in nine of ten, but about one magnetic run in fifty ended in another state."}, "notes": ["The moments are spins alone, and a site's is that within a sphere whose radius is about 0.4 of its atom's shortest bond.", "A label such as Ba1 counts that element's sites, in the structure's order.", "The values with spin–orbit coupling rest on a further run, with no atom moved and the spins started along c. All the others leave it out.", "The polarisation is averaged over about 0.1 eV.", "r²SCAN can give a metal moments that are too large, or that the real one lacks, and can choose the wrong order."], "caution": "Some of these results are doubtful; see the notes after them.", "values": {"magnetic_order": "ferromagnetic", "kind_of_order_is_decided_in_this_method": false, "net_moment_μB_per_formula_unit": 0.66, "magnetisation_T": 0.044, "site_moments_μB": {"Ba1": 0.07, "Ba2": 0.05, "La": 0.1}, "spin_polarisation_at_fermi_level_percent": 4, "with_spin_orbit": {"net_spin_moment_μB_per_formula_unit": 0.62}, "without_it_on_the_same_k_points": {"net_spin_moment_μB_per_formula_unit": 0.65}, "list_of_orders": [{"order": "parallel spins", "energy_meV_per_magnetic_atom": 0}, {"order": "no moments", "energy_meV_per_magnetic_atom": 59}]}, "structure": {"cell": {"a": 3.984, "c": 10.864}, "sites": [["Ba", "1a", 0, 0, 0], ["Ba", "1b", 0.5, 0.5, 0.358], ["La", "1a", 0, 0, 0.6721], ["Au", "1b", 0.5, 0.5, 0.7963]], "relaxed_in": "r²SCAN", "starting_structure": "a calculated one from the Alexandria database"}, "ground_state": {"method": "r²SCAN", "program": "dft", "energy_above_hull_meV_per_atom": 74}, "notes_on_the_results": {"notes": ["By their coarse meshes of k-points, the list's energies can be several meV off.", "The magnetic order is undecided, since no order with opposed spins was tried. The values are for parallel spins.", "This is the lowest state found from two collinear starts. The list's distances and energies, per La, are from rougher runs with fewer k-points, on the structure relaxed from parallel spins. With the two compared states relaxed and with the full k-points, the best other state lies 58 meV per La higher. Most of the moment lies outside the spheres of the atoms that count as magnetic, so these energies aren't couplings between those atoms' spins."]}}